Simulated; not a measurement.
{"formula": "RbTl2Np3O12", "space_group": "R-3m", "property": "refractive index and optical absorption", "method": {"name": "r²SCAN with spin–orbit coupling, by independent particles, with the shift that would give HSE06's gap without the coupling, and without excitons, local fields or phonons", "program": "dft", "known_error": "In our tests it missed 15 measured gaps of compounds of Tl, Pb or Bi by 0.4 eV on average, mostly too low, and eight refractive indices were 4% too high."}, "notes": ["Each transition is smeared by 0.1 eV, which limits how well an onset is placed.", "The remaining notes are on the crystal's structure and ground state.", "The ground state's two gaps alone don't show whether spin–orbit coupling has inverted the bands.", "Where empty 5f levels set the gap, that in r²SCAN can be far narrower than a hybrid functional's, and we haven't tested it against measurement.", "With spin–orbit coupling a gap in r²SCAN is usually too narrow, unless the bands are inverted, so it needn't be nearer the real one than the gap without."], "caution": "Some of these results are doubtful; see the notes after them.", "values": {"refractive_index_at_long_wavelengths": 2.2, "electronic_permittivity": 4.85, "refractive_index_at_589_nm": 2.4, "refractive_index_at_589_nm_by_polarisation": {"across c": 2.49, "along c": 2.22}, "birefringence_at_long_wavelengths": 0.099, "birefringence_at_589_nm": 0.268, "abbe_number": null, "onset_of_direct_absorption_at_1_per_μm_eV": 2.29, "onset_above_band_gap_eV": 0.31, "onset_of_direct_absorption_at_10_per_μm_eV": 3.0, "direct_absorption_at_589_nm_per_μm": 0.27, "efficiency_of_an_ideal_solar_cell_0.5_μm_thick_by_direct_absorption_percent": 15.7}, "structure": {"cell": {"a": 7.974, "c": 17.535}, "sites": [["Rb", "3a", 0, 0, 0], ["Tl", "6c", 0, 0, 0.3867], ["Np", "9d", 0.5, 0, 0.5], ["O", "18h", 0.1268, 0.8732, 0.144], ["O", "18h", 0.1335, 0.8665, 0.7331]], "relaxed_in": "r²SCAN", "starting_structure": "a calculated one from the Alexandria database"}, "ground_state": {"method": "r²SCAN", "program": "dft", "energy_above_hull_meV_per_atom": 71, "magnetic_order": "none"}, "notes_on_the_results": {"notes": ["Every transition is moved up by 1.41 eV, which without the coupling would make the least direct gap 2.32 eV, as in HSE06. The coupling narrows r²SCAN's least direct gap by 0.33 eV, to 0.57 eV, which the shift makes 1.98 eV. The band gap is taken as 1.98 eV too, since the change in r²SCAN's would leave the one in HSE06 at 1.99 eV, above that direct gap.", "Direct absorption that is under 1 per μm, but can still matter in a thick piece, begins at the least direct gap of 1.98 eV.", "Some polarisation reaches 1 per μm at 2.24 eV, and at 2.85 eV all of them do, a spread of 0.62 eV. By axis, it is first reached at 2.24 eV across c and 2.85 eV along c.", "Up to 9 eV, the mean ε₂, smoothed by 0.1 eV, has 5 peaks, of which the lowest in energy and the most prominent are 2.8 at 3.2 eV, 4.0 at 4.3 eV, 4.6 at 7.7 eV and 5.5 at 8.6 eV.", "Light of 589 nm lies above the direct gap, so the index there is the real part of a complex one, which we haven't tested and which can change fast with the wavelength. The mean index rises by 0.1997 from 656 to 486 nm, for an Abbe number of 7.0, which doesn't count, since the crystal absorbs at or near those wavelengths.", "Sunlight (AM1.5G) offers 15.0 mA/cm² above the band gap of 1.98 eV, of which a film 500 nm thick on a mirror, with no reflection at its front, absorbs 10.2. With only the radiative loss of a perfect absorber with that gap, a film's efficiency would be 15.7%. That is as uncertain as the absorption near the edge.", "Without the coupling, by the same functional and shift, absorption would reach 1 per μm at 3.02 eV, which is 0.70 eV above its band gap of 2.32 eV; the spread between polarisations would be 0.39 eV; the index at 589 nm would be 2.33; a film's efficiency would be 4.9%.", "With an empty 5f shell, the real absorption can begin far under HSE06's gap. UO₃'s begins about 1 eV under it (Wei et al., Chem. Sci. 16, 6744, 2025), and uranyl salts absorb from 2.5 eV (Skrodzki et al., Sci. Rep. 8, 11629, 2018), though our HSE06 gives UO₂F₂ a gap of 5.0 eV. The shift exceeds the unshifted direct gap with the coupling, so the strength of the absorption near the edge is uncertain. r²SCAN misplaces the f levels of Np, so the transitions from or to them are unreliable."]}, "run_times": {"this_property": ["r²SCAN single point, 2 runs (18 atoms): 14 s (3×3×3 k-mesh) and 67 s (5×5×5 k-mesh) on 4 vCPUs (Intel Xeon).", "HSE06 single point (18 atoms, 4×4×4 k-mesh): 77 s on 16 vCPUs (Intel Xeon).", "r²SCAN+SOC single point with band energies (18 atoms, 4×4×4 k-mesh, with a search for the band edges over many further k-points): 3.7 min on 16 vCPUs (Intel Xeon).", "r²SCAN+SOC ground state and band symmetries (18 atoms, 4×4×4 k-mesh): 61 s on 16 vCPUs (Intel Xeon).", "r²SCAN+SOC single point with independent-particle optics (18 atoms, 108 k-points, 2,916-point k-mesh for the optics, 200 empty bands): 54 min on 32 vCPUs (Intel Xeon).", "r²SCAN single point with independent-particle optics (18 atoms, 108 k-points, 2,916-point k-mesh for the optics, 100 empty bands): 6.4 min on 16 vCPUs (Intel Xeon).", "r²SCAN single point with independent-particle optics (18 atoms, 98 k-points, 100 empty bands, k·p interpolation between the k-points): 13 min on 4 vCPUs (Intel Xeon).", "Together these used 33 vCPU-hours."]}}